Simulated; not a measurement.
{"formula": "In3PuBr6", "space_group": "P2_1/c", "property": "magnetic ground state among collinear orders", "method": {"name": "r²SCAN+U (U = 1 eV on Pu)", "program": "dft", "known_error": "Our tests don't give its error for the magnetic order of a compound of Np or Pu, and it can choose the wrong order, or give one to a crystal that really has none."}, "notes": ["The moments are spins alone, and a site's is that within a sphere whose radius is about 0.4 of its atom's shortest bond.", "The values with spin–orbit coupling rest on a further run, with no atom moved and the spins started along c. All the others leave it out. A small change in an actinide's spin doesn't show that the coupling matters little.", "The moments on plutonium are the spins alone, without the orbital moment, which opposes the spin and is usually as large or larger. The real moments on plutonium, and their order, may be quite different, or they may vanish. With five 5f electrons plutonium's real moment is about 1 μB at most, and with six it is zero, so a larger spin here doesn't mean a larger real moment."], "caution": "Some of these results are doubtful; see the notes after them.", "values": {"magnetic_order": "ferromagnetic", "kind_of_order_is_decided_in_this_method": false, "net_moment_μB_per_formula_unit": 5.0, "magnetisation_T": 0.16, "site_moments_μB": {"Pu": 4.81}, "with_spin_orbit": {"sizes_of_spin_moments_μB": {"Pu": 4.64}, "net_spin_moment_μB_per_formula_unit": 4.85}, "without_it_on_the_same_k_points": {"sizes_of_spin_moments_μB": {"Pu": 4.81}, "net_spin_moment_μB_per_formula_unit": 5.0}}, "structure": {"cell": {"a": 7.587, "b": 8.751, "c": 12.808, "beta": 120.54}, "sites": [["In", "2a", 0, 0, 0], ["In", "4e", 0.1953, 0.0858, 0.7308], ["Pu", "2d", 0.5, 0, 0.5], ["Br", "4e", 0.1359, 0.1595, 0.4572], ["Br", "4e", 0.2623, 0.7213, 0.4175], ["Br", "4e", 0.418, 0.0691, 0.2593]], "relaxed_in": "r²SCAN+U (U = 1 eV on Pu)", "starting_structure": "a calculated one from the Alexandria database"}, "ground_state": {"method": "r²SCAN+U", "program": "dft", "energy_above_hull_meV_per_atom": 12}, "notes_on_the_results": {"notes": ["The magnetic order is undecided, since the lowest states are too close to rank with confidence. One of them has opposed spins and no net moment, and the values are for another. The spins lie 7.6 Å or more apart and hardly couple, so they would be paramagnetic at all but the lowest temperatures.", "This is the lowest state found from six collinear starts. With the full k-points, and relaxed only where that promised a gain, the best other state, in which the share of Pu–Pu pairs that are opposed is none at 7.59 Å and half at 7.76 Å, lies within 0.1 meV per Pu of it. The gap depends on the order: in r²SCAN+U and on the same k-points, another state, with opposed spins and no net moment, has a gap that is 0.11 eV wider.", "The electrons with a U may settle in several states, and this is the lowest that a search found in this cell."]}}